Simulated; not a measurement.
{"step": "N–H + H on an anion → bare N + H₂, in a cell of charge +1", "site": "a dangling bond on N, backed by two Si", "place": "3.3 Å into the amorphous Si₃N₄ from interface 2, the N face, (000-1), of Al₀.₂₅Ga₀.₇₅N under Si₃N₄", "stack": "Si₃N₄ on the polar faces of Al₀.₂₅Ga₀.₇₅N", "series": ["the step X–H + H on an anion → bare X + H₂, in a cell of charge +1 (X is the site's own atom), at the dangling bonds in a stack of Si₃N₄ on the polar faces of Al₀.₂₅Ga₀.₇₅N"], "model": "The clean cell has 292 atoms and is 11.5 × 11.5 Å in the plane. It repeats 12 Å of Al₀.₂₅Ga₀.₇₅N and 11 Å of amorphous Si₃N₄, with no vacuum. In the plane the Al₀.₂₅Ga₀.₇₅N has r²SCAN's lattice constant of GaN (a = 3.184 Å). About a quarter of each plane's cations are Al, at random, but its band edges are an ordered alloy's. The film is one small network of about 3.0 g/cm³, which stands in for the glass. 10% of its atoms are H, which its band edges and permittivity leave out. Interface 1 has ten Ga–N and three Al–N bonds to the film. Interface 2 has seven N–Si bonds to the film, with three threefold N atoms left unbonded to it. Both faces' bonding was chosen by counting electrons, to fill every bond and to offset the crystal's polarisation. In r²SCAN the highest filled level, which lies mostly on N in the film, is 0.5 eV over the channel's valence edge. The cell has one twofold N atom, five fourfold N atoms and one fivefold Si atom. The cell has the bonds of a model of Si₃N₄ on the polar faces of GaN. That is one of 48 networks that were annealed by switching bonds under a model of springs, with 21 H atoms on chosen sorts of site. The learned potential PET-MAD relaxed the lowest, and r²SCAN chose among eight for a low energy, a clean gap, a small field in the channel and a usual density. The cell was aged until 47 anneals and pushes with PET-MAD proposed nothing that r²SCAN put 0.01 eV lower. r²SCAN then relaxed its atoms and its period. A real interface has many local structures, and this is only one.", "method": "Plane-wave PAW DFT in our DFT code, with waves that fade out about a cutoff of 510 eV and end at 561, the one k-point (¼, ¼, ¼) and 0.01 eV of Gaussian smearing. A model of springs sketched routes for this step, with its possible partners and the sides from which they meet. A learned potential followed those, and proposed 2 routes. The meta-GGA r²SCAN took a single point at each one's top, and relaxed the ends of each, with all atoms free in a fixed lattice. It ran a climbing-image nudged elastic band of five inner images on 2 of them, and the one with about the lowest top is given, with a preference for the named bonds and for low ends. That path dipped under an end, so it was run again from the dip. The screened hybrid HSE06 then relaxed that route's ends and band again. The values in the double range-separated hybrid HISS are single points on HSE06's structures. A charge's periodic images are removed by this study's own solution of Komsa and Pasquarello's model for layered dielectrics. A band edge is the bulk's in the same functional, lined up by the potential in its layer. Every functional's start, top and end were solved with a search for lower electronic states. This is one step at one site of one model, and another mechanism can be lower. The energies have no vibrations, tunnelling or temperature.", "known_errors": "Against 10 measured activation energies of H₂'s reaction with dangling bonds and of the H's loss, with zero-point terms, HSE06 was 0.35 eV off on average (16% of their size). That missed our marks, but beat predicting no change between like cases. The others' mean misses were: HISS 0.36 eV (17%), r²SCAN 0.39 eV (18%). At the Si and Ge of a channel, its barriers counted from H₂ in the gas were on average 0.33 eV too low (21%), and its energies to free an H atom 0.48 eV too high (18%). Some of the measured barriers count from H₂ dissolved in the oxide, which could move that first error by 0.1 eV (6%) either way. Those are all in Si, SiGe, SiC or SiO₂, and no other material's, passivant's or step's energy was checked. This stack's HSE06 barrier for holes from Al₀.₂₅Ga₀.₇₅N into amorphous Si₃N₄, at its (0001) face, is 0.83 eV (19% of the latter layer's calculated gap) under one laboratory's measurement. This stack's HSE06 barrier for electrons from Al₀.₂₅Ga₀.₇₅N into amorphous Si₃N₄, at its (0001) face, is 0.70 eV (94%) over one laboratory's measurement. At the nitride's K centre (a dangling bond on Si with three N behind it), HSE06 had the neutral's spin on that Si, as measured, at 6 of 6 sites, and the measured negative U at 2 of 6 sites (with no value at 1). The mean of its two levels was 1.22 eV too low (27% of the gap). This is no independent check. In 162 cases drawn at random, a wider search from another seed found a top over 0.1 eV lower in r²SCAN for 11, by up to 1.05 eV (65% of its barrier). In 124 cases, VASP's r²SCAN barrier on the same structures differed by 0.01 eV on average (0.9%). A site alone was relaxed once from the clean stack's structure, with no search for lower forms. ", "notes": ["In HSE06 the step between the relaxed ends differs from its name, as Si221–N251 also breaks and N171–N251 also forms.", "In HSE06 the program warned that an end may lie above its minimum, which would make the barrier from it too low.", "In HSE06 the path passes a well of at least 2.55 eV, so it is more than one step, and only one of its tops was climbed.", "In HSE06 the path dips at least 2.55 eV under its end on that side of the top, so the barrier from that dip is higher.", "The two paths differ in whether Si221–N251 and N171–N251 change, so some of the functionals' spread may come from that.", "HSE06's end relaxed to another structure than r²SCAN's, with an atom over 0.7 Å away, so their reaction energies and the barriers from there can't be compared.", "An H lies between its bonds at only one of HSE06's and r²SCAN's tops. So r²SCAN's zero-point terms may not suit the hybrids' barriers, and neither the hybrids' rates nor an isotope ratio is given.", "In HSE06, HISS and r²SCAN the top is lower with more unpaired spins than the path had, and has that state's energy, without a relaxation of its own.", "In HSE06, HISS and r²SCAN the end has a hole in the stack's own bands, or on atoms further from the site. Its energy then may depend on this thin cell, so no barrier or reaction energy uses it."], "conventions": "The reaction energy is the end's less the start's. Each is this route's own local minimum, with the reactants or the products side by side, and their lowest form can lie well under it. Atoms keep their numbers in the clean stack, but for added ones and the site's own H, which follow those, and z runs across the layers. Each near atom is given in one periodic image, so a bond may cross the cell's edge. An IAO charge is an atom's charge in our DFT code's intrinsic atomic orbitals. This thin cell's gap is wider than the bulk's, so it can hold a carrier on atoms that it would leave in a thick layer.", "bonds_in_HSE06": {"broken": ["N1–H294", "N171–H293", "Si221–N251"], "formed": ["N171–N251", "H293–H294"]}, "barrier_eV": {"HSE06": 4.35, "HISS": 4.51, "r²SCAN": 5.13}, "eV over the neutral dangling bond alone, H₂ in the gas and a hole at the valence edge of Al₀.₂₅Ga₀.₇₅N": {"start": {"HSE06": -5.63, "HISS": -6.19, "r²SCAN": -4.77}, "top": {"HSE06": -1.28, "HISS": -1.68, "r²SCAN": 0.36}}, "agreement_of_the_functionals": "The hybrids' path and the others' join different structures, so their values can't be compared.", "paths": {"HSE06": {"note": "These energies are of the electronic state that the band followed. With the atoms unmoved, the search for lower states lowered the top by 0.29 eV. Only the start, top and end were searched.", "distance_along_it_angstrom": [0.0, 1.09, 2.37, 3.78, 5.28, 6.83, 8.69], "uncorrected_energy_eV": [0.0, 0.18, 4.64, 4.2, 1.93, 4.44, 4.48], "lengths_angstrom": {"N1–H294": [1.02, 1.02, 1.02, 1.02, 1.02, 2.06, 2.09], "N171–N251": [2.73, 2.75, 1.86, 1.47, 1.51, 1.52, 1.52], "N171–H293": [1.03, 1.02, 1.03, 1.5, 2.86, 2.47, 2.22], "Si221–N251": [1.83, 1.83, 2.69, 2.8, 3.09, 3.15, 3.14], "N292–H294": [3.37, 3.44, 3.58, 3.56, 3.62, 3.66, 3.19], "H293–H294": [3.22, 3.17, 3.22, 2.68, 2.09, 0.78, 0.76]}}, "r²SCAN": {"note": "These energies are of the electronic state that the band followed. With the atoms unmoved, the search for lower states lowered the top by 0.20 eV and the end by 0.28 eV. Only the start, top and end were searched.", "distance_along_it_angstrom": [0.0, 0.51, 1.17, 1.79, 2.34, 3.0, 3.6], "uncorrected_energy_eV": [0.0, 0.13, 0.99, 4.02, 5.34, 4.85, 4.79], "lengths_angstrom": {"N1–H294": [1.02, 1.02, 1.07, 1.78, 2.34, 2.23, 2.1], "N171–H293": [1.03, 1.02, 1.02, 1.03, 1.35, 2.07, 2.23], "N292–H294": [3.36, 3.37, 3.35, 3.14, 3.01, 3.09, 3.0], "H293–H294": [3.2, 2.9, 2.33, 1.68, 0.97, 0.76, 0.76]}}}, "hydrogen's_vibrations_in_r²SCAN": {"moving_atoms_with_all_others_held": ["H293", "H294"], "harmonic_modes_per_cm": {"start": [780, 862, 968, 1318, 3080, 3286], "top": ["1318i", 485, 544, 1126, 1225, 1414], "end": [314, 386, 534, 739, 789, 4068]}, "zero_point_energy_to_add_eV": {"barrier": {"H": -0.341, "D": -0.241}, "reverse_barrier": {"H": -0.126, "D": -0.089}, "reaction_energy": {"H": -0.215, "D": -0.152}}}, "rates": {"about": "Estimates as (kT/h) exp(−barrier/kT), with any zero-point term above, and with no entropy or tunnelling. They are for atoms that already lie as at that end, so the supply of a reactant isn't in them. A barrier under 0.15 eV has none, nor has a path with no top between its ends, or an end that is held or that lies over a dip. The isotope ratio is from the harmonic partition functions of the modes above. An error of 0.1 eV is a factor of 18 at 125 °C, and of 6 at 400 °C.", "forward at 125 °C": {"log10_per_second": {"r²SCAN": -47.7}}, "forward at 400 °C": {"log10_per_second": {"r²SCAN": -22.7}}}, "electrons_in_HSE06": {"gap of Al₀.₂₅Ga₀.₇₅N, eV": 3.72, "start": {"iao_charges": {"H293": 0.29, "H294": 0.3, "N171": -1.04, "N292": -1.12}}, "top": {"iao_charges": {"H293": 0.3, "H294": 0.3, "N171": -0.74, "N292": -1.13}, "hirshfeld_spins": {"Si221": -0.4, "N171": 0.3, "N251": 0.22, "N9": -0.09}, "localised orbitals over the valence edge of Al₀.₂₅Ga₀.₇₅N": [{"eV": 1.29, "spin": "down", "filling": 1.0, "largest_shares": {"Si221": 0.37, "N251": 0.16, "N9": 0.1}}, {"eV": 2.08, "spin": "up", "filling": 1.0, "largest_shares": {"N251": 0.33, "N171": 0.27, "Si221": 0.05}}, {"eV": 3.37, "spin": "up", "filling": 0.0, "largest_shares": {"Si221": 0.32, "N251": 0.14, "N9": 0.07}}]}, "end": {"iao_charges": {"H293": -0.05, "H294": 0.04, "N171": -0.7, "N292": -1.13}}}, "ends_in_HSE06": {"start": [{"atom": "H293", "bonds_angstrom": {"N171": 1.026}}, {"atom": "H294", "bonds_angstrom": {"N1": 1.021}}, {"atom": "N171", "bonds_angstrom": {"H293": 1.026, "Si216": 1.753, "Si207": 1.753}, "bond_angles_degrees": [105.5, 106.1, 142.1]}, {"atom": "N292", "bonds_angstrom": {"Si220": 1.71, "Si187": 1.719, "Si216": 1.729}, "bond_angles_degrees": [103.0, 109.2, 138.5]}], "end": [{"atom": "H293", "bonds_angstrom": {"H294": 0.758}}, {"atom": "H294", "bonds_angstrom": {"H293": 0.758}}, {"atom": "N171", "bonds_angstrom": {"N251": 1.517, "Si207": 1.795, "Si216": 1.858}, "bond_angles_degrees": [111.4, 113.9, 132.0]}, {"atom": "N292", "bonds_angstrom": {"Si220": 1.666, "Si187": 1.683, "Si216": 1.688}, "bond_angles_degrees": [108.7, 113.3, 125.7]}]}, "near_atoms_in_HSE06_angstrom": {"start": {"H294": [0.14, -0.04, -0.04], "N1": [0.09, -0.11, 0.98], "N274": [0.38, 1.92, -1.28], "Al16": [-1.22, 1.2, 1.47], "Ga17": [1.89, 0.38, 1.56], "Al22": [-0.3, -1.88, 1.52], "Si221": [-2.94, 0.93, -1.34], "Si187": [-0.14, 1.27, -2.81], "H162": [-2.11, -2.36, -0.12], "H293": [-1.21, -1.09, -2.76], "N249": [2.78, 0.6, -1.35], "H164": [1.08, -3.14, -0.1], "N251": [-1.76, 0.6, -2.7], "N292": [0.87, -0.02, -3.33], "N256": [2.32, -1.91, -2.17], "N171": [-0.85, -1.91, -3.26], "Si216": [0.89, -1.74, -3.28], "Si220": [2.5, 0.4, -3.04], "H176": [-0.68, -3.59, -2.35], "N175": [-0.13, -4.44, -2.29], "N250": [2.53, 1.97, -3.69], "Si226": [-2.39, 0.35, -4.43], "N268": [3.72, -0.39, -3.87], "Si207": [-2.2, -2.51, -4.21], "N265": [1.29, -2.96, -4.51], "H182": [0.75, 0.29, -5.51], "N282": [-3.33, -1.13, -4.34], "N260": [-2.4, -4.03, -3.52], "N181": [1.33, 1.02, -5.9]}, "top, those over 0.1 Å from the start": {"H294": [0.0, 0.0, 0.0], "Al16": [-1.29, 1.2, 1.55], "Si221": [-2.85, 0.79, -0.96], "Si187": [-0.02, 1.19, -2.9], "H162": [-2.24, -2.29, -0.05], "H293": [-1.32, -1.72, -2.38], "N251": [-1.43, 0.17, -3.15], "N292": [1.07, -0.02, -3.41], "N171": [-0.9, -1.61, -3.31], "Si216": [1.02, -1.71, -3.29], "Si220": [2.66, 0.41, -3.05], "H176": [-0.77, -3.7, -2.4], "N250": [2.71, 1.93, -3.83], "Si226": [-2.3, 0.34, -4.67], "N268": [3.84, -0.42, -3.84], "Si207": [-2.24, -2.43, -4.35], "N282": [-3.34, -1.08, -4.51], "N260": [-2.31, -3.92, -3.54]}, "end, those over 0.1 Å from the start": {"H294": [-0.29, -0.99, -0.74], "N1": [0.03, -0.12, 1.13], "N274": [0.38, 1.85, -1.35], "Al16": [-1.18, 1.14, 1.54], "Ga17": [1.78, 0.35, 1.55], "Si221": [-3.26, 0.97, -0.89], "Si187": [-0.01, 1.17, -2.92], "H293": [-0.55, -1.47, -1.27], "N251": [-1.36, 0.04, -3.21], "N292": [1.1, 0.02, -3.43], "N171": [-0.91, -1.39, -3.45], "Si220": [2.68, 0.41, -3.05], "N250": [2.74, 1.93, -3.85], "Si226": [-2.3, 0.35, -4.66], "N268": [3.86, -0.42, -3.84], "Si207": [-2.2, -2.34, -4.28], "N282": [-3.37, -1.04, -4.51], "N260": [-2.29, -3.86, -3.5]}}, "other_routes_in_r²SCAN": ["Its top lies 0.24 eV over the given one's."], "run_times": ["r²SCAN relaxation in our DFT code (292 atoms): 58 s on 16 vCPUs (AMD EPYC).", "r²SCAN single point with a search for lower states in our DFT code, 6 runs (291 to 293 atoms): 113 to 2,913 s each on 16 vCPUs (AMD EPYC, Intel Xeon).", "sketches of the reaction's routes from a model of springs: 4 s on 2 vCPUs (AMD EPYC).", "searches for saddles and their ends with a learned potential, and not DFT (293 atoms): 132 s on one shared H100.", "r²SCAN single point in our DFT code, 2 runs (293 atoms): 44 to 96 s each on 16 vCPUs (AMD EPYC, Intel Xeon).", "r²SCAN relaxation of a reaction's end in our DFT code, 7 runs (291 to 293 atoms): 95 to 167 s each on 16 vCPUs (AMD EPYC, Intel Xeon).", "r²SCAN elastic band in our DFT code, 3 runs (293 atoms): 1,048 to 2,564 s each on 16 vCPUs (AMD EPYC, Intel Xeon).", "HSE06 relaxation in our DFT code (292 atoms): 342 s on 16 vCPUs (AMD EPYC).", "HSE06 single point with a search for lower states in our DFT code (292 atoms): 37 s on one H200.", "HSE06 relaxation of a reaction's end in our DFT code, 2 runs (293 atoms): 292 to 1,263 s each on 16 vCPUs (AMD EPYC).", "HSE06 elastic band in our DFT code (293 atoms): 6,131 s on 32 vCPUs (AMD EPYC).", "HSE06 single point with a search for lower states in our DFT code, 5 runs (291 to 293 atoms): 36 to 99 s each on one H100.", "HSE06 relaxation of a reaction's end in our DFT code (291 atoms): 745 s on 32 vCPUs (Intel Xeon).", "HISS single point with a search for lower states in our DFT code, 5 runs (291 to 293 atoms): 50 to 149 s each on one H100.", "HISS single point with a search for lower states in our DFT code (292 atoms): 59 s on one H200.", "r²SCAN displacements of hydrogen in our DFT code, 3 runs (293 atoms): 328 to 721 s each on 16 vCPUs (AMD EPYC, Intel Xeon)."]}